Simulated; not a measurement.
{"material": "P6₃/mmc Hf(0001) on P-6m2 NbN(10-11)", "family": "joints between two conductors", "design": {"substrate": "NbN P-6m2", "film": "Hf", "fit": 1}, "method": "One abrupt interface between two stoichiometric slabs in vacuum, at 0 K, with the film strained to the substrate. Indices are on the axes of each space group's standard setting. Each crystal was relaxed beforehand in r²SCAN+rVV10 in VASP. The learned potential PET-MAD ranked its faces and endings, and with D3 chose the arrangement, and but for magnetic metals and some other magnets set the film's thinning and inner displacements and each slab's far face, which DFT holds as they are. r²SCAN+rVV10 in our DFT code (PAW, 480 eV, dipole correction) relaxed up to 6 Å on each side of the interface, and the same atoms of each slab alone, for up to three pairs of endings. The values are those of the pair with the highest work of separation less the cost of its two cuts, which is the potential's less what the bare slabs gain in DFT.", "check_against_measurements": {"summary": "The works were compared with published values for 30 pairs. The 6 pairs of solid elements, whose values rest on estimated surface energies, were 0.27 J/m² off (root mean square), but the 24 of a metal on a carbide, nitride or boride, mostly measured as liquid drops and then raised by 28% (the median by which the solid metals' calculated surface energies exceed their liquids' measured surface tensions), were 1.3 J/m² too high on average, and their differences hardly beat predicting none (1.15 against 1.26 J/m²). The work functions of 41 faces, nearly all of elements, were 0.31 eV off, and 0.11 eV too low on average. Works between other compounds, and the distance, are unchecked. About a fifth of the library was added after this comparison: most of its magnets, ordered alloys and semimetals, every crystal of over 24 atoms, and those with Pr, Nd or a noble gas.", "properties": {"work of separation": {"bar": "missed, with an error in a change of 1.18 J/m², against a bar of 0.45 and 1.44 for predicting no change", "least_change_taken_as_resolved": "1.45 J/m²"}, "contact potential": {"bar": "missed, with an error in a change of 0.41 eV, against a bar of 0.30 and 0.82 for predicting no change", "least_change_taken_as_resolved": "0.45 eV"}}}, "warnings": ["Nothing tests how far the two crystals would react in time, or whether this interface could be grown. Other faces, endings or oxygen contents can give very different values."], "substrate": {"formula": "NbN", "space_group": "P-6m2", "lattice_lengths_A": [2.948, 2.948, 2.873], "face": "(10-11)", "cells_in_the_ending": 1, "outer_planes_before_relaxing": "Nb, N at 0.3 Å, Nb at 1.9 Å, N at 2.2 Å", "on_the_relaxed_bare_face": "each element's outermost atom lies at a depth of 0.0 Å for Nb and 0.3 Å for N", "bare_work_function_eV": 3.63}, "film": {"formula": "Hf", "space_group": "P6_3/mmc", "lattice_lengths_A": [3.183, 3.183, 5.022], "face": "(0001)", "cells_in_the_ending": 1, "outer_planes_before_relaxing": "Hf, Hf at 2.5 Å", "note": "The lattice lengths are the unstrained crystal's, and the bare levels the strained film's.", "bare_work_function_eV": 4.68}, "fit": "8 cells of Hf(0001) on 6 of NbN(10-11), with [1-540] along [11-2-3], in 68.0 Å² and 124 atoms; the film is strained by −0.1% and −3.1% in the plane and +0.5% along its normal", "values": {"work_of_separation_J_per_m2": 4.0, "shortest_distance_across_A": 2.32, "contact_potential_eV": 1.05}, "standard_errors": {}, "definitions": {"work_of_separation_J_per_m2": "The energy to part the interface into two relaxed slabs, with the film still strained.", "shortest_distance_across_A": "The shortest distance between an atom of the substrate and one of the film.", "contact_potential_eV": "The film's work function less the substrate's, on the bare faces that join."}, "search": ["the learned potential PET-MAD, with D3's dispersion, relaxed 32 placings, and has a work of separation of 4.37 J/m² for this one", "NbN ends, before relaxing and in one cell of its face, in Nb, N at 0.3 Å, Nb at 1.9 Å, N at 2.2 Å", "Hf ends, before relaxing and in one cell of its face, in Hf, Hf at 2.5 Å"], "other_endings": [], "bonding": "shortest distance across 2.32 Å (Hf–N, the film's atom first); contacts within 1.17 times their covalent radii and 0.7 Å of both atoms' shortest: Hf–N 5.9 per nm² at 2.32–2.50 Å, Hf–Nb 19.1 per nm² at 2.75–3.44 Å", "structure": {"cell_A": [[-2.948, 7.687, 0.0], [-7.37, -3.843, 0.0], [0.0, 0.0, 38.4]], "symbols": "N Nb N Nb N Nb N Nb N Nb N Nb N Nb N Nb N Nb N Nb N Nb N Nb N Nb N Nb N Nb N Nb N Nb N Nb N Nb N Nb N Nb N Nb N Nb N Nb N Nb N Nb N Nb N Nb N Nb N Nb N Nb N Nb N Nb N Nb N Nb N Nb N Nb N Nb N Nb N Nb N Nb N Nb Hf Hf Hf Hf Hf Hf Hf Hf Hf Hf Hf Hf Hf Hf Hf Hf Hf Hf Hf Hf Hf Hf Hf Hf Hf Hf Hf Hf Hf Hf Hf Hf Hf Hf Hf Hf Hf Hf Hf Hf", "substrate_atoms": 84, "positions_from_the_learned_potential_A": [[-4.42, 6.73, 7.11], [-5.89, 5.25, 7.36], [-4.42, 4.69, 8.94], [-4.42, 6.88, 9.24], [-2.95, -1.31, 10.85], [-4.42, 4.75, 11.16], [-5.9, 4.24, 12.75], [-2.95, -1.24, 13.07], [-4.43, 5.94, 14.66], [-5.9, 4.29, 14.97], [-2.95, -0.03, 16.6], [-4.44, 6.0, 16.92], [-5.93, 5.51, 18.44], [-7.43, 3.88, 18.79], [-2.95, 2.88, 7.11], [-4.42, 1.41, 7.36], [-2.95, 0.85, 8.94], [-2.95, 3.04, 9.24], [-4.42, 2.54, 10.85], [-2.95, 0.9, 11.16], [-4.42, 0.39, 12.75], [-4.42, 2.6, 13.07], [-2.95, 2.09, 14.67], [-4.42, 0.46, 15.0], [-4.42, 3.8, 16.52], [-2.93, 2.16, 16.94], [-4.38, 1.72, 18.56], [-5.87, 0.01, 18.79], [-8.84, 2.88, 7.11], [-2.94, 5.25, 7.36], [-8.84, 0.85, 8.94], [-8.84, 3.04, 9.24], [-2.95, 6.38, 10.85], [-8.84, 0.9, 11.16], [-2.95, 4.24, 12.75], [-2.95, 6.44, 13.07], [-8.85, 2.1, 14.67], [-2.95, 4.3, 14.97], [-2.95, 7.65, 16.58], [-8.85, 2.17, 16.92], [-2.99, 5.54, 18.53], [-4.46, 3.89, 18.72], [-7.37, -0.96, 7.11], [-1.47, 1.41, 7.36], [-7.37, -3.0, 8.94], [-7.37, -0.81, 9.24], [-1.47, 2.54, 10.85], [-7.37, -2.94, 11.16], [-1.47, 0.39, 12.75], [-1.47, 2.6, 13.07], [-7.37, -1.75, 14.67], [-1.48, 0.46, 15.0], [-1.48, 3.82, 16.53], [-7.37, -1.69, 16.92], [-1.42, 1.73, 18.54], [-2.94, -0.04, 18.88], [-5.9, 2.88, 7.11], [-7.36, 1.41, 7.36], [-5.9, 0.85, 8.94], [-5.89, 3.04, 9.24], [-7.37, 2.54, 10.85], [-5.9, 0.9, 11.16], [-7.37, 0.39, 12.75], [-7.37, 2.6, 13.07], [-5.9, 2.09, 14.67], [-7.37, 0.46, 14.98], [-7.37, 3.8, 16.55], [-5.89, 2.16, 16.93], [-7.37, 1.72, 18.55], [-8.84, 0.06, 18.71], [-4.42, -0.96, 7.11], [-5.89, -2.44, 7.36], [-7.37, 4.69, 8.94], [-4.42, -0.81, 9.24], [-5.9, -1.31, 10.85], [-7.37, 4.75, 11.16], [-8.84, 4.24, 12.75], [-5.9, -1.24, 13.07], [-4.43, -1.75, 14.66], [-8.85, 4.3, 14.98], [-5.9, -0.03, 16.57], [-4.43, -1.69, 16.91], [-5.91, -2.16, 18.41], [-0.05, -0.01, 18.84], [-7.16, 1.6, 31.29], [-5.71, 2.7, 28.84], [-7.18, 1.61, 26.27], [-5.76, 2.66, 23.64], [-7.31, 1.6, 20.88], [-4.02, 2.08, 31.29], [-2.58, 3.18, 28.84], [-4.04, 2.09, 26.27], [-2.61, 3.14, 23.61], [-4.2, 1.99, 20.86], [-8.26, -1.28, 31.29], [-6.82, -0.19, 28.84], [-8.28, -1.27, 26.27], [-6.89, -0.18, 23.73], [-0.98, 2.33, 20.88], [-5.13, -0.8, 31.29], [-3.68, 0.3, 28.84], [-5.15, -0.79, 26.27], [-3.73, 0.35, 23.84], [-5.15, -0.76, 21.41], [-2.0, -0.32, 31.29], [-0.55, 0.78, 28.84], [-2.02, -0.31, 26.27], [-0.49, 0.84, 23.82], [-2.01, -0.25, 21.57], [-9.18, 4.0, 31.29], [-7.74, 5.1, 28.84], [-9.2, 4.01, 26.27], [-7.66, 5.13, 23.79], [-9.1, 4.07, 21.41], [-6.05, 4.48, 31.29], [-4.61, 5.58, 28.84], [-6.07, 4.49, 26.27], [-4.56, 5.53, 23.75], [-5.97, 4.6, 21.17], [-2.92, 4.96, 31.29], [-8.84, 2.22, 28.84], [-2.94, 4.97, 26.27], [-8.86, 2.18, 23.71], [-2.96, 5.11, 20.91]], "relaxed_positions_A": [[-4.42, 6.73, 7.11], [-5.89, 5.25, 7.36], [-4.42, 4.69, 8.94], [-4.42, 6.88, 9.24], [-2.95, -1.31, 10.85], [-4.42, 4.75, 11.16], [-5.9, 4.24, 12.75], [-2.95, -1.24, 13.07], [-4.42, 5.94, 14.66], [-5.9, 4.29, 14.97], [-2.95, -0.03, 16.58], [-4.42, 6.0, 16.89], [-5.94, 5.51, 18.35], [-7.44, 3.9, 18.82], [-2.95, 2.88, 7.11], [-4.42, 1.41, 7.36], [-2.95, 0.85, 8.94], [-2.95, 3.04, 9.24], [-4.42, 2.54, 10.85], [-2.95, 0.9, 11.16], [-4.42, 0.39, 12.75], [-4.42, 2.6, 13.07], [-2.95, 2.09, 14.67], [-4.42, 0.47, 14.99], [-4.43, 3.8, 16.54], [-2.96, 2.15, 16.94], [-4.38, 1.72, 18.57], [-5.86, -0.03, 18.79], [-8.84, 2.88, 7.11], [-2.94, 5.25, 7.36], [-8.84, 0.85, 8.94], [-8.84, 3.04, 9.24], [-2.95, 6.38, 10.85], [-8.84, 0.9, 11.16], [-2.95, 4.24, 12.75], [-2.95, 6.44, 13.07], [-8.84, 2.09, 14.66], [-2.95, 4.3, 14.98], [-2.95, 7.64, 16.56], [-8.84, 2.17, 16.9], [-2.97, 5.52, 18.5], [-4.5, 3.93, 18.76], [-7.37, -0.96, 7.11], [-1.47, 1.41, 7.36], [-7.37, -3.0, 8.94], [-7.37, -0.81, 9.24], [-1.47, 2.54, 10.85], [-7.37, -2.94, 11.16], [-1.47, 0.39, 12.75], [-1.47, 2.6, 13.07], [-7.37, -1.74, 14.66], [-1.48, 0.46, 14.99], [-1.48, 3.81, 16.54], [-7.38, -1.7, 16.91], [-1.43, 1.73, 18.55], [-2.93, -0.06, 18.86], [-5.9, 2.88, 7.11], [-7.36, 1.41, 7.36], [-5.9, 0.85, 8.94], [-5.89, 3.04, 9.24], [-7.37, 2.54, 10.85], [-5.9, 0.9, 11.16], [-7.37, 0.39, 12.75], [-7.37, 2.6, 13.07], [-5.9, 2.09, 14.67], [-7.37, 0.46, 14.98], [-7.37, 3.79, 16.54], [-5.9, 2.16, 16.93], [-7.35, 1.72, 18.55], [-8.84, 0.07, 18.73], [-4.42, -0.96, 7.11], [-5.89, -2.44, 7.36], [-7.37, 4.69, 8.94], [-4.42, -0.81, 9.24], [-5.9, -1.31, 10.85], [-7.37, 4.75, 11.16], [-8.84, 4.24, 12.75], [-5.9, -1.24, 13.07], [-4.42, -1.74, 14.66], [-8.85, 4.29, 14.97], [-5.9, -0.03, 16.57], [-4.43, -1.7, 16.88], [-5.9, -2.17, 18.35], [-0.03, -0.03, 18.86], [-7.11, 1.58, 31.31], [-5.66, 2.67, 28.87], [-7.13, 1.59, 26.3], [-5.72, 2.61, 23.68], [-7.26, 1.6, 20.88], [-3.97, 2.06, 31.31], [-2.53, 3.15, 28.87], [-3.99, 2.07, 26.3], [-2.59, 3.14, 23.67], [-4.16, 1.95, 20.87], [-8.21, -1.3, 31.31], [-6.77, -0.21, 28.87], [-8.23, -1.3, 26.3], [-6.84, -0.21, 23.78], [-1.0, 2.3, 20.91], [-5.08, -0.82, 31.31], [-3.64, 0.27, 28.87], [-5.1, -0.82, 26.3], [-3.7, 0.31, 23.85], [-5.1, -0.83, 21.41], [-1.95, -0.34, 31.31], [-0.5, 0.75, 28.87], [-1.97, -0.34, 26.3], [-0.5, 0.81, 23.85], [-1.98, -0.32, 21.55], [-9.13, 3.98, 31.31], [-7.69, 5.08, 28.87], [-9.15, 3.99, 26.3], [-7.63, 5.12, 23.84], [-9.13, 4.02, 21.48], [-6.0, 4.46, 31.31], [-4.56, 5.56, 28.87], [-6.02, 4.47, 26.3], [-4.49, 5.52, 23.78], [-5.99, 4.48, 21.35], [-2.87, 4.94, 31.31], [-8.8, 2.19, 28.87], [-2.89, 4.95, 26.3], [-8.81, 2.14, 23.73], [-2.93, 5.08, 20.96]], "largest_force_eV_per_A": 0.066}, "run_times": ["structure search with the learned potential PET-MAD and D3 (124 atoms): 208 s on 16 vCPUs (AMD EPYC).", "r²SCAN+rVV10 relaxation of a slab in our DFT code, 2 runs (84 to 124 atoms): 117 to 320 s each on 16 vCPUs (Intel Xeon).", "r²SCAN+rVV10 single point of a slab in our DFT code, 3 runs (40 to 124 atoms): 38 to 377 s each on 16 vCPUs (Intel Xeon).", "r²SCAN+rVV10 relaxation of a slab in our DFT code (40 atoms): 392 s on 16 vCPUs (Intel Xeon)."]}